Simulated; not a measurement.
{"formula": "EuYCuSeS2", "space_group": "Cmcm", "property": "relaxed structure and formation energy", "method": {"name": "r²SCAN", "program": "dft", "known_error": "On compounds other than oxides and halides in our tests, it missed measured formation enthalpies by 0.06 eV per atom and volumes by 1.6% on average. Its competing phases and elements may have used any of our builds. Put on one zero, their energies agreed within 0.13 meV per atom in nine of ten, but about one magnetic run in fifty ended in another state."}, "notes": ["A learned potential took the relaxation's first steps, and DFT finished it. No distortion of lower symmetry was looked for, except any that an order of spins or orbitals brings, so the crystal may be unstable against one.", "The hull is built from a list of measured and predicted phases of these elements, in the same method. Most of those were relaxed by a learned potential and then loosely by DFT, which in a few left the potential's cell as it was.", "In our tests the cohesive energies of 22 transition metals missed by 0.4 eV per atom on average, and a compound carries its elements' errors in proportion.", "Our list of phases has no other structure of this formula, so none was compared.", "r²SCAN can make the volume of a compound of divalent Eu 5% too small.", "r²SCAN can choose the wrong magnetic order, or give one to a crystal that really has none."], "caution": "Some of these results are doubtful; see the notes after them.", "structure": {"cell": {"a": 3.943, "b": 13.091, "c": 10.51}, "sites": [["Eu", "4c", 0, 0.2352, 0.25], ["Y", "4a", 0, 0, 0], ["Cu", "4c", 0, 0.5262, 0.25], ["Se", "4c", 0, 0.9124, 0.25], ["S", "8f", 0, 0.3669, 0.5752]], "relaxed_in": "r²SCAN", "before_relaxation": {"source": "a calculated one from the Open Quantum Materials Database", "space_group": "Cmcm", "cell": {"a": 3.926, "b": 12.974, "c": 10.51}, "sites": [["Eu", "4c", 0, 0.2337, 0.25], ["Y", "4a", 0, 0, 0], ["Cu", "4c", 0, 0.5282, 0.25], ["Se", "4c", 0, 0.9105, 0.25], ["S", "8f", 0, 0.3643, 0.5744]]}}, "values": {"formation_energy_eV_per_atom": -1.867, "energy_above_hull_meV_per_atom": 18, "cohesive_energy_eV_per_atom": 4.97, "band_gap_eV": 0.19, "gap_is_direct": true, "least_direct_gap_eV": 0.19, "density_g_per_cm3": 5.48, "volume_Å3_per_atom": 22.61, "magnetic_order": "ferromagnetic", "kind_of_order_is_decided_in_this_method": false, "net_moment_μB_per_formula_unit": 7.0, "dimensions_of_bonding": 3, "is_polar": false, "nearest_neighbours_Å": {"Cu–S": 2.31, "Cu–Se": 2.47, "Y–S": 2.75, "Eu–S": 3.01}, "neighbours": {"Eu": "6 S (4 at 3.01 and 2 at 3.83 Å), 2 Se at 3.04 Å and 2 Cu at 3.37 Å [1 more Cu at 3.81 Å]", "Y": "4 S at 2.75 Å, 2 Se at 2.87 Å and 4 Cu at 3.30 Å [YS₄Se₂ octahedron]", "Cu": "2 S at 2.31 Å, 2 Se at 2.47 Å, 4 Y at 3.30 Å and 2 Eu at 3.37 Å [CuS₂Se₂ tetrahedron, angles 105 to 111°]", "Se": "2 Cu at 2.47 Å (106° apart), 2 Y at 2.87 Å and 2 Eu at 3.04 Å", "S": "1 Cu at 2.31 Å, 2 Y at 2.75 Å and 3 Eu (2 at 3.01 and 1 at 3.83 Å)"}, "shortest_distances_of_other_pairs_Å": {"Eu–Eu": 3.94, "Y–Y": 3.94, "Cu–Cu": 3.94}, "lowest_mixture_of_other_formulas": [{"formula": "EuYCuS3", "space_group": "Pnma", "share_of_atoms": 0.667, "formation_energy_eV_per_atom": -1.939, "structure_is_by_analogy": true}, {"formula": "EuYCuSe3", "space_group": "Cmcm", "share_of_atoms": 0.333, "formation_energy_eV_per_atom": -1.776, "structure_is_by_analogy": true}], "energy_above_that_mixture_meV_per_atom": 18}, "notes_on_the_results": {"notes": ["Through its 2 Se and 6 S, Eu shares faces with 2 Eu, edges with 4 Eu, 6 Y and 3 Cu, and corners with 4 Y and 4 Cu. Through its 2 Se and 4 S, Y shares edges with 6 Eu, 2 Y and 4 Cu, and corners with 4 Eu and 2 Y (Y–Se–Y 133°). Through its 2 Se and 2 S, Cu shares edges with 3 Eu and 4 Y, and corners with 4 Eu and 2 Cu (Cu–Se–Cu 106°).", "The formation energy is relative to distorted bcc Eu (antiferromagnetic in r²SCAN), hcp Y (ferromagnetic in r²SCAN, unlike the real metal; the moments lower that metal by about 40 meV per Y atom), fcc Cu, trigonal Se and orthorhombic S₈.", "The magnetic order is undecided, since the lowest states are too close to rank with confidence.", "The band gap is direct, at a point near k = (0, 0.78, 0). Both edges of the gap belong to the majority spin. The valence bands are as high at the zone-boundary point k = (0, 1, 0), to within 0.01 eV. r²SCAN puts europium's filled 4f states too high, so the real gap may be much wider than r²SCAN's. Here k is in the reciprocal axes of the conventional cell."]}, "run_times": {"relaxation_and_ground_state": ["The learned potential PET-OMat, first guess at the structure, which DFT may not use (12 atoms): 11 s on 4 vCPUs (AMD EPYC).", "r²SCAN single point, 6 runs (12 atoms, spin-polarised): from 20 s (81 k-points, light settings) to 36 s (80 k-points, light settings) on 4 vCPUs (Intel Xeon), summing to 2.9 min.", "r²SCAN single point, 9 runs (spin-polarised): from 8 s (24 atoms, 40 k-points, light settings) to 60 s (48 atoms, 24 k-points, light settings) on 16 vCPUs, summing to 2.8 min.", "r²SCAN relaxation (12 atoms, 80 k-points, spin-polarised, 6 steps): 26 s on 16 vCPUs (Intel Xeon).", "r²SCAN single point with band energies, 2 runs (12 atoms, 180 k-points, spin-polarised): 16 s (bands at 12 k-points) and 47 s (bands at 100 k-points) on 16 vCPUs (Intel Xeon).", "Together these used 80 vCPU-minutes."]}}